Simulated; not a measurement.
{"subject": "Segregation of P in place of Al to the coincidence interface of NiAl(110) with bcc Ta(110)", "series": ["Guests in place of Al at the coincidence interface of NiAl(110) with bcc Ta(110), in which the guest changes", "P in place of Al at the interfaces of NiAl (CsCl type), in which the other material or the faces that meet changes"], "method": "Plane-wave PAW r²SCAN, at a cutoff of 480 eV, with no spin–orbit coupling, zero-point energy or entropy. The periodic cell has 132 sites and one guest for every 0.70 nm² of the interface, 8.6 Å from its images. Its size is fixed, and its second interface, whose atoms are held, is 16.5 Å away across the NiAl. The learned potential PET-MAD proposed forms at the interface from 29 starts. r²SCAN relaxed 7 of those forms, mostly the likeliest to be lowest. The perfect crystal, in a cell of 128 sites, was searched likewise. Throughout, the perfect crystal included, the guest replaces one Al atom. It may prefer another sort of site, which isn't compared here. The interface has more symmetry than the whole cell, so some of the forms that were relaxed may be near copies. Only the lowest of any that match is listed. A guest beside a vacancy wasn't tried, and a large one may lie lower there. Nor was it tried on the sites of the Ta or inside that, where it may lie lower. Relaxations ran to 0.015 eV/Å, looser than the program's default, on 6 k-points with a Gaussian smearing of 0.25 eV. Each energy is a single point on 34 k-points, at a smearing of 0.15 eV, with a search for lower electronic states, extrapolated to no smearing. In those the program solves a few k-points and interpolates to the rest, which isn't its default, and the search's trials take a coarser mesh. The other cells' meshes are about as dense. The other methods are such single points on r²SCAN's lowest structures, scaled to their own volume of NiAl: PBEsol (360 eV, lengths × 0.9993) and RPBE (360 eV, lengths × 1.0186). Neighbours are an element's atoms up to 1.25 times as far as its nearest. A Bader charge is left out where the program warned that the basins are ill-defined. A segregation energy is a form's energy less that of the guest's lowest form in the perfect crystal, so a negative one means that the interface binds it. Whether the guest would dissolve or precipitate isn't tested.", "known_errors": "In our tests on 6 cases at interfaces, twice the area moved the lowest segregation energy by 0.04 eV on average (8% of the mean size, and at most 0.11 eV), and the change in the work of separation by 0.07 eV on average (8% of the mean size, and at most 0.18 eV). Harder searches on other potentials found a form over 0.05 eV lower, in the bulk or at the interface, in none of 20 random cases, and on the faces in 4 of 20. None of those tests had a compound wire or SiO2. ", "lab_check": "Too few measurements could be compared to pass or fail our segregation energies at interfaces. Against the only one, a loosely measured enthalpy at Al's interface with Al₂O₃, r²SCAN bound the guest too weakly, by 57% of the measured size.", "clean_interface": {"method": "r²SCAN", "surface_cells_of_wire_and_partner": [2, 3], "angle_between_their_shortest_lattice_vectors_deg": 0.0, "wire_strain_percent": 0, "partner_principal_strains_percent": [0.1, 0.1], "wire_thickness_A": 16.5, "partner_thickness_A": 9.3, "wire_atoms_in_a_full_layer": 12, "wire_atoms_added_at_the_interface": 12, "wires_outer_layers": [{"atoms": 12, "spacing_from_the_partners_first_layer_A": 2.31}], "pairs_across_the_interface": {"Al-Ta": {"shortest_A": 2.77, "within_3.49_A": {"pairs_per_nm2": 25.9, "mean_A": 2.9}}, "Ni-Ta": {"shortest_A": 2.67, "within_3.53_A": {"pairs_per_nm2": 25.9, "mean_A": 2.96}}}, "work_of_separation_J_m2": 3.84, "parted_face": "The faces keep the interface's own arrangement or number of atoms, so they aren't both perfect.", "work_of_adhesion_against_a_perfect_face_J_m2": 3.85, "work_of_parting_one_layer_within_the_wire_J_m2": 3.53, "found_by": "learned potentials' searches over translations and the number of the wire's formula units, with the lowest forms relaxed in r²SCAN. The orientation and termination were chosen, and the interface was kept sharp."}, "in_the_perfect_crystal": [{"form": "in place of Al", "r²SCAN": {"site_without_the_guest": {"neighbours": "8 Ni at a mean 2.48 Å and 6 Al at a mean 2.86 Å", "Voronoi_volume_A3": 11.7}, "guest_to_neighbours_A": {"Ni": [2.36, 2.36, 2.36, 2.36, 2.36, 2.36, 2.36, 2.36], "Al": [2.93, 2.93, 2.93, 2.93, 2.93, 2.93]}, "guest_Voronoi_volume_A3": 10.6, "largest_move_of_the_host_A": 0.12, "guest_Bader_charge_e": -0.57}}], "at_the_interface": [{"form": "in place of Al, 1.2 Å from the plane (the roomiest site)", "r²SCAN": {"site_without_the_guest": {"neighbours": "6 Ni at a mean 2.48 Å, 3 Ta at a mean 2.90 Å and 4 Al at a mean 2.85 Å", "Voronoi_volume_A3": 12.9}, "guest_to_neighbours_A": {"Ni": [2.29, 2.32, 2.34, 2.37, 2.39, 2.48], "Ta": [2.61, 2.8, 3.07], "Al": [2.91, 2.92, 2.95, 2.98]}, "guest_Voronoi_volume_A3": 11.8, "largest_move_of_the_host_A": 0.2, "guest_Bader_charge_e": -0.77, "segregation_energy_eV": -0.75}}, {"form": "in place of Al, 3.2 Å from the plane (the tightest site)", "r²SCAN": {"site_without_the_guest": {"neighbours": "8 Ni at a mean 2.48 Å and 6 Al at a mean 2.87 Å", "Voronoi_volume_A3": 11.7}, "guest_to_neighbours_A": {"Ni": [2.32, 2.32, 2.32, 2.32, 2.34, 2.34, 2.39, 2.39], "Al": [2.91, 2.91, 2.92, 2.92, 2.97, 2.97]}, "guest_Voronoi_volume_A3": 10.4, "largest_move_of_the_host_A": 0.15, "segregation_energy_eV": -0.12}}, {"form": "in place of Al, 3.2 Å from the plane", "r²SCAN": {"site_without_the_guest": {"neighbours": "8 Ni at a mean 2.49 Å and 6 Al at a mean 2.85 Å", "Voronoi_volume_A3": 11.9}, "guest_to_neighbours_A": {"Ni": [2.33, 2.33, 2.33, 2.33, 2.38, 2.38, 2.4, 2.41], "Al": [2.9, 2.9, 2.91, 2.91, 2.93, 2.94]}, "guest_Voronoi_volume_A3": 10.6, "largest_move_of_the_host_A": 0.17, "guest_Bader_charge_e": -0.58, "segregation_energy_eV": 0.0}}], "lowest_form": {"segregation_energy_eV": {"r²SCAN": -0.75, "PBEsol": -0.69, "RPBE": -0.66}, "agreement": "The methods agree on the sign. In r²SCAN, PBEsol and RPBE the interface binds the guest. They span 0.09 eV, or 12% of the largest."}, "structure": {"about": "The lowest form at the interface, relaxed in r²SCAN, in Å, from the guest outwards. The interface is normal to z.", "cell": [[8.591, 0.0, 0.0], [2.864, 8.099, 0.0], [1.908, 0.719, 25.813]], "atoms": "P 0.00 0.00 0.00; Ni -1.31 1.88 -0.03; Ni -1.29 -0.06 -1.93; Ni 1.38 1.88 -0.04; Ni -1.32 -1.97 -0.01; Ni 1.38 -0.05 -1.95; Ni 1.44 -2.01 -0.04; Ta 1.27 -0.53 2.22; Ta -1.56 -0.53 2.26; Al -2.91 0.02 -0.06; Al 2.92 0.02 -0.07; Al 0.05 2.05 -2.12; Al 0.06 -2.10 -2.11; Ta 0.04 2.11 2.23; Al 0.11 4.01 -0.06; Al -2.79 2.00 -2.07; Al -2.80 -2.03 -2.05; Al 0.05 -0.01 -4.07; Al 2.89 2.00 -2.07; Al 2.90 -2.04 -2.06; Ta -2.83 2.08 2.22; Ta 2.90 2.08 2.22; Ta -1.20 -3.36 2.29; Ta 1.67 -3.37 2.26; Ni -4.26 -2.04 -0.01; Ni -4.26 -0.04 -2.08; Ta -0.87 0.74 4.61; Ni -1.38 -4.05 -2.09; Ni -1.38 -2.03 -4.10; Ta 4.16 -0.57 2.30; Ni -1.38 2.03 -4.12; Ni 4.35 2.03 -0.04; Ni 1.50 -4.07 -2.06; Ni 1.48 -2.04 -4.10; Ni 1.48 2.02 -4.13; Al -2.74 3.98 -0.06; Al -2.79 -0.01 -4.07; Al 2.93 3.98 -0.06; Ta 0.07 -1.97 4.56; Al 2.89 -0.01 -4.07; Ta 1.99 0.74 4.60; Ta -2.79 -1.97 4.58; Ta -4.07 -3.38 2.29; Ta 2.93 -1.97 4.57; Al 0.06 -4.08 -4.11; Ta 0.96 3.42 4.62; Ta -1.90 3.42 4.62; Ni -4.23 -4.02 -2.08; Ni -4.24 -2.02 -4.08; Ni -1.38 -0.02 -6.11; Ni 1.48 -0.01 -6.11; Ni 4.35 1.99 -4.09; Al -2.81 -4.05 -4.12; Al 0.05 -2.04 -6.12; Al 0.05 2.01 -6.14; Ta 4.85 0.74 4.61; Ta 3.82 3.42 4.61; Ta 1.05 -0.61 6.88; Al -2.81 2.01 -6.13; Al -2.81 -2.03 -6.12; Al 2.92 -2.03 -6.12; Al 2.92 2.01 -6.13; Ta -1.81 -0.61 6.89; Ta 0.02 2.05 6.90; Ni -4.24 -0.02 -6.11; Ni -1.38 -4.06 -6.15; Ni 1.49 -4.06 -6.14; Ta -2.85 2.06 6.90; Ta -0.92 -3.32 6.93; Ta 2.88 2.05 6.90; Ta 1.94 -3.33 6.93; Ta 3.92 -0.62 6.89; Al -5.67 -4.06 -4.10; Al 0.05 -0.01 -8.15; Ni -4.25 -4.05 -6.14; Ni -1.38 -2.04 -8.14; Ni -1.38 2.02 -8.16; Ni 1.49 -2.03 -8.15; Ni 1.49 2.02 -8.15; Ta -3.78 -3.33 6.94; Al -2.81 -0.01 -8.14; Al 2.92 -0.01 -8.14; Al 0.06 -4.06 -8.17; Ta -0.90 0.71 9.30; Ni -4.24 -2.04 -8.14; Ta 0.37 -1.92 9.23; Ni 4.35 2.02 -8.16; Ta 1.96 0.71 9.30; Al -2.81 -4.06 -8.16; Ta -2.49 -1.92 9.23; Ta 0.68 3.35 9.24; Ta 3.24 -1.92 9.23; Ta -2.19 3.35 9.24; Ni -1.38 -0.01 -10.17; Ni 1.48 0.00 -10.17; Al 0.05 -2.03 -10.18; Al 0.06 2.02 -10.18; Ta 3.54 3.35 9.24; Ta 4.83 0.71 9.30; Al -5.68 -4.06 -8.17; Al -2.81 -2.03 -10.18; Al -2.81 2.02 -10.18; Al 2.91 -2.03 -10.18; Al 2.92 2.02 -10.18; Ni -4.24 0.00 -10.17; Ni -1.38 -4.05 -10.19; Ni 1.48 -4.05 -10.19; Ni 0.53 0.72 11.56; Al -0.94 -1.27 11.59; Ni -4.24 -4.06 -10.19; Ni -2.33 0.72 11.56; Al 1.92 -1.27 11.59; Al -0.86 2.72 11.59; Ni 0.53 -3.33 11.53; Ni 3.39 0.72 11.56; Al 2.00 2.72 11.59; Al 0.05 0.00 -12.21; Ni -2.33 -3.33 11.53; Al -3.81 -1.27 11.59; Ni -1.39 -2.05 -12.21; Ni -1.37 2.05 -12.21; Ni 1.47 -2.05 -12.21; Ni 1.49 2.05 -12.21; Ni 3.39 -3.33 11.53; Al -2.81 0.00 -12.20; Al 2.92 0.00 -12.20; Al 4.86 2.72 11.59; Al 0.05 -4.05 -12.23; Ni -4.23 2.05 -12.21; Ni -4.25 -2.05 -12.21; Al -2.81 -4.05 -12.23; Al -5.67 -4.05 -12.23"}, "run_times": ["relaxations with the learned potential PET-MAD, which propose the guest's sites, 2 runs (128 to 132 atoms): 53 to 108 s each on 16 vCPUs (Intel Xeon).", "r²SCAN relaxation, 13 runs (128 to 132 atoms): 86 to 1,277 s each on 8 vCPUs (AMD EPYC, Intel Xeon).", "r²SCAN single point, with a search for lower electronic states, in the DFT code (128 atoms): 30 s on one H200.", "r²SCAN single point, with a search for lower electronic states, in the DFT code, 6 runs (128 to 132 atoms): 319 to 2,038 s each on 16 vCPUs (AMD EPYC, Intel Xeon).", "PBEsol stresses of the perfect crystal, for its lattice, in the DFT code (2 atoms): 5 s on 16 vCPUs (AMD EPYC).", "PBEsol single point, with a search for lower electronic states, in the DFT code, 2 runs (128 to 132 atoms): 17 to 21 s each on one H200.", "PBEsol single point, with a search for lower electronic states, in the DFT code, 2 runs (128 to 132 atoms): 56 to 548 s each on 16 vCPUs (AMD EPYC).", "RPBE stresses of the perfect crystal, for its lattice, in the DFT code (2 atoms): 7 s on 16 vCPUs (AMD EPYC).", "RPBE single point, with a search for lower electronic states, in the DFT code, 2 runs (128 to 132 atoms): 20 to 22 s each on one H200.", "RPBE single point, with a search for lower electronic states, in the DFT code, 2 runs (128 to 132 atoms): 88 to 1,246 s each on 16 vCPUs (AMD EPYC, Intel Xeon)."]}